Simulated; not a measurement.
{"material": "amorphous As₂₉Ga₁₈S₅₃", "nominal_atomic_percent": {"As": 29.0, "Ga": 18.0, "S": 53.0}, "how_its_cells_were_made": "A learned potential (a NEP) cooled 6 melts of about 100 atoms (starting temperature 1200 K) at 0.7 K/ps, under 0.3 GPa, and another, PET-MAD, annealed them. VASP, in r²SCAN+rVV10 without spin, then relaxed each glass's atoms and volume at 0 K. The melts were cooled under a load, which was chosen to bring six trial glasses near their measured densities. So fast a quench leaves more disorder than a real glass has, and the composition may really crystallise or unmix.", "cell": "Number 1 of 6. One cell's values scatter about the glass's.", "atoms_in_the_cell": {"As": 28, "Ga": 18, "S": 52}, "structure": {"method": "A learned potential's quench, last relaxed in r²SCAN+rVV10 by our DFT code.", "cubic_cell_side_angstrom": 13.39, "positions_angstrom": {"As": [[11.66, 1.09, 9.35], [6.2, 5.7, 10.78], [3.8, 7.93, 5.22], [8.68, 11.55, 11.15], [13.1, 6.67, 11.44], [10.16, 11.42, 8.36], [2.06, 0.22, 8.89], [9.57, 2.22, 8.51], [8.61, 0.02, 7.83], [12.62, 2.33, 0.9], [11.66, 8.53, 10.38], [3.71, 12.97, 1.85], [11.86, 9.72, 5.39], [2.61, 7.73, 7.4], [5.62, 0.44, 0.78], [0.98, 9.46, 4.5], [3.38, 10.79, 0.64], [7.91, 6.74, 2.06], [3.64, 13.04, 10.75], [6.95, 4.21, 12.89], [13.33, 9.87, 13.11], [9.87, 6.05, 9.09], [1.53, 8.0, 12.52], [8.63, 2.34, 1.79], [7.72, 5.37, 8.03], [9.92, 4.31, 11.0], [5.15, 11.8, 3.67], [5.85, 5.5, 1.3]], "Ga": [[4.75, 2.74, 9.12], [1.15, 3.58, 10.35], [6.21, 9.63, 1.3], [11.46, 5.3, 3.04], [1.0, 4.38, 2.52], [4.05, 10.68, 7.46], [2.57, 2.26, 13.26], [3.95, 4.3, 4.17], [11.48, 0.27, 6.04], [12.97, 6.39, 7.88], [12.79, 12.19, 2.82], [10.21, 13.35, 0.65], [11.72, 8.59, 2.36], [11.9, 2.38, 3.24], [6.67, 5.78, 4.83], [4.6, 9.22, 11.09], [7.46, 9.33, 8.75], [4.66, 1.3, 5.97]], "S": [[9.9, 3.5, 3.41], [12.65, 10.48, 11.05], [6.54, 7.33, 8.33], [8.42, 2.71, 10.41], [12.47, 13.06, 0.74], [12.84, 0.59, 4.27], [9.93, 2.12, 13.34], [8.87, 5.44, 12.62], [2.83, 5.58, 2.71], [11.24, 4.97, 7.7], [5.99, 2.55, 7.26], [2.04, 0.31, 12.24], [1.38, 2.16, 1.87], [11.41, 8.73, 0.16], [4.39, 4.85, 9.87], [8.4, 9.42, 10.87], [5.32, 10.8, 12.76], [10.52, 7.21, 3.66], [8.0, 8.43, 0.66], [9.17, 0.34, 2.63], [8.78, 10.16, 7.12], [4.77, 2.44, 0.54], [4.1, 9.08, 1.92], [2.41, 2.47, 8.66], [12.64, 4.96, 1.1], [5.48, 10.51, 9.3], [0.95, 5.87, 9.69], [9.21, 11.46, 13.23], [12.64, 1.63, 7.43], [5.3, 1.09, 10.61], [12.02, 11.53, 6.88], [6.15, 4.14, 3.2], [2.07, 4.18, 12.29], [6.89, 7.74, 3.77], [5.29, 7.3, 12.05], [1.41, 11.38, 3.43], [2.36, 9.28, 10.86], [8.53, 5.32, 5.97], [5.23, 9.59, 5.82], [9.29, 0.38, 5.74], [7.03, 11.18, 2.71], [12.38, 8.52, 8.28], [0.5, 8.17, 2.73], [1.96, 9.9, 7.58], [3.07, 2.37, 4.81], [4.67, 5.77, 5.94], [3.4, 12.97, 7.11], [1.02, 6.68, 6.17], [6.14, 13.34, 4.92], [11.12, 10.69, 3.44], [12.57, 2.52, 10.81], [12.99, 4.14, 4.38]]}}, "density": {"method": "The volume that VASP's r²SCAN+rVV10 gave after the learned potential's quench.", "known_error": "It was about 4% under the measured density in 32 chalcogenide glasses and films.", "g_per_cm3": 3.47}, "thermal_conductivity": {"method": "Calculated by the harmonic theory of Allen and Feldman, in r²SCAN+rVV10 without spin, by our plane-wave PAW DFT code. That relaxed the cell's atoms again at its volume, to 0.003 eV/Å, and found its force constants by perturbation theory, at 420 eV and Γ. They were interpolated to 4×4×4 wavevectors. The long-ranged forces of the Born charges are left out in this cell, where the filled and empty levels at that k-point, which may be a defect's, lie within 0.5 eV, and the levels there are smeared by 0.05 eV. A mode's diffusivity sums its couplings to the others by the heat flux, and we gave that sum's delta function a Gaussian's standard deviation of 0.57 meV, which is four spacings of the lower half of the modes. The modes have Bose–Einstein statistics, and the structure is frozen at every temperature. Anharmonicity, the long free paths of sound waves, any electrons' heat and a film's interfaces are left out.", "known_error": "It usually reads low, and it failed its check on changes. For about 35 chalcogenide glasses and films at room temperature, it gave a median of about 0.75 of the measured value, and 0.6 to 1.15 for eight in ten. Most bulk selenides read about 0.7, as did Ge₂Sb₂Te₅, the best-measured film, while one laboratory's films and two Te-rich glasses mostly read high. It followed the changes among bulk Ge–Ga–Se glasses, but among like tellurides it did worse than assuming none. Other temperatures are unchecked, and many such glasses soften or crystallise below 600 K.", "at_300_k_w_per_m_k": 0.225, "along_x_y_and_z_at_300_k_w_per_m_k": [0.195, 0.236, 0.245], "by_temperature_w_per_m_k": {"100 K": 0.188, "150 K": 0.207, "200 K": 0.217, "250 K": 0.222, "300 K": 0.225, "400 K": 0.229, "500 K": 0.23, "600 K": 0.231}}, "run_times": ["r²SCAN+rVV10 relaxation, perturbation theory and Allen–Feldman sums in our DFT code (98 atoms): 715 s on 16 vCPUs (AMD EPYC)."]}